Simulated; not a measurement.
{"formula": "Hf5Zr", "space_group": "P-62m", "property": "plasma frequency and Fermi velocity", "method": {"name": "r²SCAN", "program": "The DFT code and BoltzTraP2 26.3.1", "known_error": "In our tests on 28 metals, its plasma frequencies missed the measured ones by 13% in the median and were mostly too high, most of all in the magnets Fe and FeSn, at 1.7 and 2.6 times the measured."}, "notes": ["BoltzTraP2 interpolated the bands from 330 irreducible k-points. The sums over the Fermi surface are at 300 K, without spin–orbit coupling. The plasma frequency is Drude's, unscreened. All electrons are taken to have one mean free path λ, which isn't calculated. Correlations that make electrons heavier are left out."], "values": {"plasma_frequency_eV": 3.84, "rms_fermi_velocity_1e5_m_per_s": 4.5, "resistivity_times_mean_free_path_1e-16_ohm_m2": 15.6, "lowest_plasma_frequency_eV": 3.73, "highest_plasma_frequency_eV": 4.06, "resistivity_times_mean_free_path_along_best_axis_1e-16_ohm_m2": 12.9, "resistivity_times_mean_free_path_along_worst_axis_1e-16_ohm_m2": 17.4}, "structure": {"cell": {"a": 5.555, "c": 5.064}, "sites": [["Hf", "2c", "1/3", "2/3", 0], ["Hf", "3g", 0.3365, 0, 0.5], ["Zr", "1a", 0, 0, 0]], "relaxed_in": "r²SCAN", "starting_structure": "a calculated one from the Open Quantum Materials Database"}, "ground_state": {"method": "r²SCAN", "program": "dft", "energy_above_hull_meV_per_atom": 12, "magnetic_order": "none"}, "notes_on_the_results": {"notes": ["The plasma frequency is 3.73 eV in the ab plane and 4.06 along c, with a root mean square of 3.84. On their own k-mesh, these sums have 0.63 states per eV and atom at the Fermi level.", "The resistivity times λ is 17.4 × 10⁻¹⁶ Ω m² in the ab plane and 12.9 along c, with a harmonic mean of 15.6."]}, "run_times": {"this_property": ["r²SCAN single point with band energies, 2 runs (6 atoms, 392 k-points): 19 s (bands at 60 k-points) and 28 s (bands at 133 k-points) on 4 vCPUs (AMD EPYC).", "r²SCAN single point with band energies, 3 runs (6 atoms, 392 k-points): from 16 s (bands at 330 k-points) to 25 s (bands at 320 k-points) on 16 vCPUs (AMD EPYC), summing to 62 s.", "BoltzTraP2, band interpolation and Boltzmann transport, 3 runs (6 atoms, 6 bands): from 4 s (133 irreducible k-points) to 5 s (60 irreducible k-points) on 4 vCPUs (AMD EPYC), summing to 13 s.", "Together these used 21 vCPU-minutes."]}}